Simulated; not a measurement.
{"formula": "AsS2", "space_group": "P2_1", "property": "core-level binding energy in X-ray photoemission", "of": {"line": "As 3d5/2"}, "method": {"name": "HSE06 without the valence electrons' spin–orbit coupling, with a core electron taken out of one atom in a supercell of 48 atoms, and the valence electrons relaxed (ΔSCF)", "program": "our DFT code", "known_error": "In our tests without moments, this calculation in HSE06 put 15 measured lines of elements past Ti too low by 0.4 to 2.8 eV, so only differences between one element's crystals should be set against measurements."}, "notes": ["The hole leaves the supercell charged. Our DFT code adds 0.26 eV for its periodic images, with the electrons' permittivity of 6.7 to 8.1 that it gives in r²SCAN.", "Counted from the valence band's top, an energy tells as much of that top as of the atom's charge, and a spectrum that is counted from the Fermi level would lie higher.", "The sites of As are numbered as the structure lists them, and a value without a site is the mean over its atoms.", "The energies are the calculation's own, with no measured line to set their scale. In the supercell, our DFT code's search for a lower state of the electrons was off. Satellites, vibrations and surfaces are left out.", "The remaining notes are on the crystal's structure and ground state.", "The gap in r²SCAN+rVV10 is typically 20 to 30% too narrow, by our tests."], "caution": "The crystal's structure or ground state is in some doubt; see the notes after the results.", "structure": {"cell": {"a": 7.154, "b": 10.007, "c": 7.923, "beta": 106.17}, "sites": [["As", "2a", 0.0354, 0, 0.3759], ["As", "2a", 0.1107, 0.5092, 0.1562], ["As", "2a", 0.2676, 0.2839, 0.9375], ["As", "2a", 0.4055, 0.2906, 0.4684], ["S", "2a", 0.051, 0.2848, 0.6595], ["S", "2a", 0.0532, 0.2877, 0.1117], ["S", "2a", 0.237, 0.9742, 0.6591], ["S", "2a", 0.2692, 0.0007, 0.2194], ["S", "2a", 0.3186, 0.5055, 0.9783], ["S", "2a", 0.3191, 0.5065, 0.4359], ["S", "2a", 0.3616, 0.7884, 0.6858], ["S", "2a", 0.3956, 0.8155, 0.2457]], "relaxed_in": "r²SCAN+rVV10", "starting_structure": "a calculated one from the Materials Project"}, "values": {"binding_energy_from_the_valence_band_top_eV": 41.41, "binding_energy_from_the_valence_band_top_by_site_eV": {"As1": 41.3, "As2": 41.56, "As3": 41.55, "As4": 41.23}, "counted_from": "the valence band's top"}, "ground_state": {"method": "r²SCAN+rVV10", "program": "our DFT code", "energy_above_hull_meV_per_atom": 19, "magnetic_order": "none"}, "notes_on_the_results": {"notes": ["The same calculation in plain r²SCAN gives a mean of 42.50 eV. Part of that difference is the core's own, and alike in all of the element's crystals.", "The remaining notes are on the crystal's structure and ground state.", "Only estimates put some other structures of this formula higher, so one may still be lower. They rest partly on a stored DFT result in ABINIT's r²SCAN, shifted by a fit to the scale of our DFT code's r²SCAN+rVV10, and partly on a structure that a learned potential relaxed, and DFT didn't."]}, "run_times": {"this_property": ["Our DFT code, HSE06 single point (24 atoms, 16 k-points): 2.4 min on 16 vCPUs (AMD EPYC).", "Our DFT code, r²SCAN DFPT permittivity and Born charges with their ground state (24 atoms, 40 k-points, 192-point k-mesh for the field's response in a reduced basis): 9.3 min on 16 vCPUs (AMD EPYC).", "pydefect, image-charge correction: 2 s on 4 vCPUs (Intel Xeon).", "Our DFT code, HSE06 ΔSCF core-level binding energy from a ground state and a spin-polarised core-hole run, 4 runs (48 atoms, 8 k-points): 17 to 28 min each on 32 vCPUs, summing to 97 min.", "Our DFT code, r²SCAN+rVV10 single point (24 atoms, 16 k-points): 19 s on 4 vCPUs (AMD EPYC).", "Our DFT code, r²SCAN single point (24 atoms, 16 k-points): 11 s on 4 vCPUs (AMD EPYC).", "Our DFT code, r²SCAN ΔSCF core-level binding energy from a ground state and a spin-polarised core-hole run, 4 runs (48 atoms, 8 k-points): 42 to 62 s each on 16 vCPUs (AMD EPYC), summing to 3.5 min.", "Together these used 56 vCPU-hours."]}}